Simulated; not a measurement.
{"formula": "Ba3Ta6Si4O26", "space_group": "P-62m", "property": "surface energy and band edges", "of": {"face": "(1 1 -2 0)", "terminations": ["O, with 2 Ta at 0.38 Å beneath it as cut", "2 O, with 2 O at 0.35 Å and Ta4O2 at 0.55 Å beneath it as cut"]}, "method": {"name": "r²SCAN on a slab, with HSE06 for the band edges that are marked so", "program": "dft", "known_error": "We haven't tested such a face's values against measurement."}, "notes": ["The surface stress is rough: in our test on one face of a metal, it went from 0.8 to 1.9 N/m with the mesh and the thickness.", "The cut breaks 9.9 Ba–O (2.86 to 3.12 Å) and 6.6 Ta–O (2.05 Å) bonds per nm², for the two new faces together.", "The slab's two sides differ, so its energy and stress are their means, and any pair of numbers is in the order of the terminations.", "The slab is bare and stoichiometric. A learned potential (PET-OMat) chose its cut and starting positions, from which r²SCAN relaxed it, with its middle held. A reconstruction may have been missed.", "The values leave out spin–orbit coupling.", "The remaining notes are on the crystal's structure and ground state.", "In a wide-gap oxide of Ti, V, Nb, Ta, Mo or W, the gap in r²SCAN is typically 0 to 15% below the measured edge of absorption, by our tests."], "caution": "Some of these results are doubtful; see the notes after them.", "structure": {"cell": {"a": 9.034, "c": 7.737}, "sites": [["Ba", "3f", 0.3972, 0, 0], ["Ta", "6i", 0.7618, 0, 0.256], ["Si", "4h", "1/3", "2/3", 0.2933], ["O", "2d", "1/3", "2/3", 0.5], ["O", "3f", 0.773, 0, 0], ["O", "3g", 0.7197, 0, 0.5], ["O", "6i", 0.1786, 0, 0.2676], ["O", "12l", 0.1826, 0.6948, 0.2151]], "relaxed_in": "r²SCAN", "starting_structure": "a measured one from the Crystallography Open Database", "slab": {"atoms": 195, "thickness_A": 22.6, "surface_cell": {"a": 7.74, "b": 15.65, "gamma": 90.0}}}, "values": {"mean_surface_energy_J_per_m2": 1.6, "ionisation_energy_eV": null, "electron_affinity_eV": null, "mean_tensile_surface_stress_averaged_over_directions_N_per_m": 0.4, "outer_atoms_move_out_from_slab_middle_A": [{"O": -0.03}, {"O": 0.01}]}, "ground_state": {"method": "r²SCAN", "program": "dft", "energy_above_hull_meV_per_atom": 0, "magnetic_order": "none"}, "notes_on_the_results": {"notes": ["Once relaxed, the slab seems to have an electric field inside, which tilts its levels from one face to the other. So its levels are unreliable, and aren't given as values.", "The slab has no gap, because its faces have states of their own or charge passes between them. Moments or a larger reconstruction could open a gap and lower the energy.", "The surface stress isn't converged with thickness: a thinner slab gives 0.8 N/m."]}, "run_times": {"this_property": ["The learned potential PET-OMat, first guess at the structure, which DFT may not use (39 atoms): 13 s on 4 vCPUs (Intel Xeon).", "The learned potential PET-OMat, screening and relaxations of candidate slabs, 4 runs: from 3.6 min (at most 128 atoms, 1 face) to 16 min (at most 200 atoms, 5 faces) on 16 vCPUs, summing to 35 min.", "r²SCAN relaxation in a fixed cell, 6 runs (cell with vacuum): from 55 s (117 atoms, 4 k-points, 7 steps) to 7.2 min (195 atoms, 15 k-points, 10 steps) on 16 vCPUs (AMD EPYC), summing to 16 min.", "r²SCAN single point, 12 runs: from 17 s (78 atoms, 4 k-points, cell with vacuum) to 5.6 min (195 atoms, 28 k-points, cell with vacuum) on 16 vCPUs (AMD EPYC), summing to 22 min.", "r²SCAN single point (39 atoms, 36 k-points): 31 s on 4 vCPUs (AMD EPYC).", "r²SCAN single point, 3 runs: from 26 s (39 atoms, 36 k-points) to 86 s (78 atoms, 9 k-points, cell with vacuum) on 4 vCPUs (Intel Xeon 6975P-C), summing to 3.0 min.", "r²SCAN single point with band energies, 2 runs (117 atoms, 9 k-points, cell with vacuum): 74 s (bands at 6 k-points) and 2.2 min (bands at 14 k-points) on 16 vCPUs (AMD EPYC).", "r²SCAN single point with band energies, 2 runs (39 atoms, bands at 1 k-point): 18 s (12 k-points) and 29 s (3×3×3 k-mesh) on 4 vCPUs (AMD EPYC).", "HSE06 single point (39 atoms, 12 k-points): 32 s on 16 vCPUs (AMD EPYC).", "HSE06 single point, 3 runs (cell with vacuum): from 67 s (78 atoms, 4 k-points) to 10 min (117 atoms, 6 k-points) on 16 vCPUs (AMD EPYC), summing to 13 min.", "r²SCAN relaxation in a fixed cell (78 atoms, 4 k-points, cell with vacuum, 9 steps): 23 s on 16 vCPUs (AMD EPYC).", "Together these used 25 vCPU-hours.", "These runs were for 3 cuts of its faces together."]}}